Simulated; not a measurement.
{"material": "amorphous Bi₅₈Ti₁₉Te₂₃ oxide", "family": "optical oxide films and glasses", "design": {"base": "Bi", "second": "Ti", "second_percent": 19, "third": "Te", "third_percent": 23, "fourth": null, "fourth_percent": 0}, "nominal_atomic_percent": {"Bi": 21.4, "O": 63.1, "Te": 8.49, "Ti": 7.01}, "method": "One cell of this glass, which learned potentials quenched from the melt and DFT then relaxed. One cell's values scatter about the glass's. Springs kept the hot anions from pairing. So fast a quench leaves more disorder than a real glass has, and the composition may really crystallise or unmix. VASP then calculated the cells in r²SCAN+rVV10 at one k-point, without spin. A cell counts as relaxed if no force is over 0.15 eV/Å. A learned potential proposes how the ions follow a strain or a field, and directions in which it slides are pinned. That can leave one cell's modulus a fifth too high. The moduli are Voigt's averages, an upper bound. Neighbours are counted within 1.32 times the cation's usual distance to its three nearest anions, and their means are over the cations. The mean bond length averages each kind of bond's median. The formation energy is from the elements' crystals and molecules, whose runs had their own cutoff and k-meshes, with no correction. The electrons' responses are plain r²SCAN's. The spectrum is of independent electrons on a finer mesh, with the empty bands raised by HSE06's shift. Tauc's line is fitted where α is 30,000 to 200,000 per cm, and no gap is given where it ends well below the cells' lowest transitions. The index is at 633 nm, from ε∞ in a finite field, with that spectrum's dispersion.", "check_against_measurements": {"summary": "Against measurements on dense films and bulk glasses of oxides and oxynitrides, this method's mean error, and its root-mean-square error in a change, were: density 1% low and 5% (45 cases); Young's modulus 18% low and 21% (29 cases); index 1% high and 3% (34 cases); dielectric constant κ 3% low and 37% (76 cases); Tauc gap 13% low and 23% (31 cases, and 1 with no value). Over amorphous materials of all sorts, they were 1% high and 2% for 50 bond lengths, and 1% high and 13% for 53 coordination numbers. No formation energy or thermal conductivity was compared.", "properties": {"density": {"bar": "met", "least_change_taken_as_resolved": "12%"}, "Young's modulus": {"bar": "missed, with an error in a change of 21% (23% among films), against a bar of 11% and 64% for predicting no change", "least_change_taken_as_resolved": "26%"}, "refractive index": {"bar": "missed, with an error in a change of 4.1% among films, against a bar of 3.5% and 19% for predicting no change", "least_change_taken_as_resolved": "7%"}, "dielectric constant κ": {"bar": "missed, with an error in a change of 37% (45% among films), against a bar of 15% and 90% for predicting no change", "least_change_taken_as_resolved": "57%"}, "Tauc gap": {"bar": "missed, with an error in a change of 23%, against a bar of 9% and 39% for predicting no change", "least_change_taken_as_resolved": "26%"}, "mean bond length": {"bar": "missed, with an error in a change of 2.7% among films, against a bar of 2% and 22% for predicting no change", "least_change_taken_as_resolved": "4%"}, "mean coordination number": {"bar": "missed, with an error in a change of 13% (15% among films), against a bar of 10% and 69% for predicting no change", "least_change_taken_as_resolved": "17%"}}}, "atoms_in_the_cell": {"Bi": 22, "O": 65, "Te": 9, "Ti": 7}, "density_g_per_cm3": 7.309, "youngs_modulus_gpa": 55.767, "mean_coordination": 5.105, "mean_bond_length_angstrom": 2.201, "formation_energy_ev_per_atom": -1.706, "bulk_modulus_gpa": 42.802, "shear_modulus_gpa": 21.736, "hse06_gap_between_levels_at_gamma_ev": 3.68, "failures": ["It gave no response to a field. Its Born charges missed their sum rule by over 0.1 e an atom, as a stalled run's can, and it is left out."], "structure_from_the_learned_potential": {"cubic_cell_side_angstrom": 11.801, "positions_angstrom": {"Bi": [[1.856, 10.813, 4.478], [5.037, 4.905, 3.43], [11.294, 1.194, 6.351], [1.604, 3.445, 4.469], [3.447, 9.345, 7.416], [1.796, 0.806, 1.062], [0.904, 11.319, 9.119], [4.738, 3.408, 10.101], [2.308, 7.268, 4.617], [10.468, 0.389, 2.9], [6.963, 11.738, 5.184], [10.645, 9.491, 6.512], [9.849, 0.433, 11.023], [7.943, 8.377, 4.356], [3.355, 1.48, 7.333], [7.502, 2.501, 1.24], [0.668, 3.071, 9.601], [7.32, 6.32, 0.878], [6.693, 5.911, 6.529], [11.728, 9.083, 1.855], [7.104, 0.944, 8.668], [8.464, 3.346, 4.983]], "O": [[7.213, 6.751, 8.502], [8.274, 10.193, 10.582], [5.993, 11.757, 10.314], [2.929, 3.981, 6.184], [3.294, 0.304, 9.195], [1.247, 8.559, 0.282], [0.916, 1.572, 7.918], [3.874, 1.446, 11.737], [11.557, 6.759, 2.179], [6.301, 4.568, 1.813], [6.533, 8.31, 6.231], [10.922, 11.316, 7.685], [0.721, 11.313, 2.603], [3.278, 0.266, 2.61], [6.052, 7.414, 2.424], [8.486, 6.552, 5.469], [6.643, 7.907, 11.047], [0.214, 1.065, 10.528], [6.215, 1.045, 2.5], [3.18, 4.678, 11.087], [9.791, 2.494, 0.421], [10.182, 3.072, 8.727], [9.584, 5.282, 11.693], [8.659, 9.911, 5.833], [8.694, 2.454, 2.99], [0.237, 6.512, 5.803], [3.309, 5.763, 2.067], [3.918, 3.019, 3.335], [11.538, 11.023, 5.11], [2.342, 10.978, 11.525], [2.437, 11.13, 6.965], [10.929, 10.173, 10.178], [5.379, 1.957, 8.289], [3.764, 6.618, 6.476], [5.892, 10.208, 3.301], [10.762, 11.538, 0.917], [6.521, 3.984, 4.781], [6.178, 9.235, 8.971], [8.074, 1.542, 6.005], [10.275, 7.157, 9.518], [0.561, 4.994, 8.195], [2.345, 8.968, 9.292], [11.567, 3.764, 5.753], [4.898, 4.852, 8.302], [7.963, 4.191, 7.374], [6.554, 11.068, 7.164], [7.605, 2.839, 9.942], [1.412, 1.505, 5.118], [8.613, 10.72, 2.957], [9.853, 8.11, 0.052], [4.879, 0.79, 5.042], [8.045, 0.463, 0.742], [4.145, 8.359, 4.132], [8.724, 6.489, 2.684], [1.954, 8.783, 6.023], [6.178, 5.369, 10.719], [9.015, 9.097, 8.235], [1.441, 8.866, 3.378], [6.551, 9.87, 0.871], [11.791, 2.358, 2.536], [0.504, 3.861, 0.236], [3.576, 7.409, 11.548], [4.465, 9.851, 11.029], [2.907, 3.118, 8.882], [10.244, 8.222, 4.123]], "Te": [[3.112, 5.241, 7.64], [10.353, 6.387, 3.619], [4.838, 8.884, 2.438], [8.684, 4.18, 9.158], [11.109, 5.279, 6.857], [10.851, 6.602, 11.239], [10.892, 3.674, 1.428], [2.46, 5.974, 0.417], [5.727, 6.913, 9.688]], "Ti": [[4.076, 11.779, 10.749], [9.607, 9.036, 10.032], [7.287, 9.316, 7.504], [2.711, 9.072, 11.069], [4.562, 1.293, 3.349], [6.434, 9.898, 10.776], [7.201, 11.158, 1.961]]}}, "structure_relaxed_by_dft": {"cubic_cell_side_angstrom": 11.739, "positions_angstrom": {"Bi": [[1.854, 10.756, 4.456], [4.975, 4.87, 3.44], [11.22, 1.222, 6.341], [1.596, 3.44, 4.405], [3.469, 9.257, 7.327], [1.728, 0.795, 1.021], [0.979, 11.254, 9.052], [4.75, 3.392, 10.034], [2.259, 7.211, 4.625], [10.406, 0.361, 2.917], [6.939, 11.694, 5.124], [10.595, 9.437, 6.431], [9.832, 0.414, 10.938], [7.893, 8.322, 4.27], [3.341, 1.493, 7.218], [7.446, 2.469, 1.22], [0.704, 3.073, 9.572], [7.257, 6.274, 0.872], [6.642, 5.858, 6.49], [11.651, 9.049, 1.828], [7.09, 0.946, 8.563], [8.433, 3.335, 4.98]], "O": [[7.198, 6.656, 8.477], [8.26, 10.193, 10.506], [5.967, 11.703, 10.241], [2.921, 4.046, 6.135], [3.281, 0.382, 9.152], [1.245, 8.495, 0.244], [0.944, 1.583, 7.891], [3.872, 1.438, 11.718], [11.48, 6.714, 2.165], [6.259, 4.497, 1.83], [6.498, 8.219, 6.197], [10.906, 11.248, 7.638], [0.714, 11.245, 2.59], [3.253, 0.198, 2.588], [5.966, 7.368, 2.489], [8.471, 6.478, 5.411], [6.666, 7.868, 10.955], [0.292, 1.07, 10.521], [6.174, 1.009, 2.473], [3.146, 4.608, 11.053], [9.741, 2.476, 0.424], [10.127, 2.998, 8.702], [9.426, 5.304, 11.68], [8.56, 9.897, 5.788], [8.646, 2.421, 2.977], [0.198, 6.514, 5.771], [3.261, 5.72, 2.078], [3.825, 2.987, 3.326], [11.427, 10.995, 5.037], [2.329, 10.912, 11.42], [2.455, 11.096, 6.929], [10.893, 10.122, 10.11], [5.375, 1.985, 8.174], [3.736, 6.634, 6.486], [5.88, 10.134, 3.312], [10.736, 11.448, 0.908], [6.454, 3.912, 4.797], [6.166, 9.175, 8.906], [8.094, 1.51, 6.033], [10.211, 7.116, 9.491], [0.547, 4.994, 8.16], [2.38, 8.924, 9.223], [11.484, 3.784, 5.724], [4.89, 4.862, 8.258], [7.925, 4.127, 7.347], [6.452, 11.005, 7.092], [7.559, 2.824, 9.899], [1.414, 1.495, 5.103], [8.612, 10.582, 2.939], [9.799, 8.1, 0.069], [4.819, 0.763, 4.991], [8.029, 0.417, 0.734], [4.094, 8.377, 4.193], [8.675, 6.524, 2.661], [1.868, 8.753, 6.014], [6.11, 5.354, 10.685], [8.975, 9.045, 8.167], [1.455, 8.802, 3.341], [6.545, 9.78, 0.872], [0.008, 2.369, 2.548], [0.44, 3.892, 0.261], [3.594, 7.328, 11.49], [4.474, 9.799, 10.998], [2.913, 3.177, 8.784], [10.202, 8.199, 4.093]], "Te": [[3.087, 5.229, 7.642], [10.288, 6.358, 3.613], [4.77, 8.839, 2.494], [8.659, 4.139, 9.112], [11.03, 5.279, 6.835], [10.752, 6.566, 11.217], [10.793, 3.651, 1.462], [2.442, 5.931, 0.414], [5.709, 6.893, 9.621]], "Ti": [[4.055, 11.732, 10.702], [9.561, 8.994, 9.964], [7.261, 9.285, 7.414], [2.725, 9.0, 11.006], [4.507, 1.262, 3.298], [6.416, 9.857, 10.713], [7.194, 11.067, 1.948]]}}, "run_times": ["melt and quench on the learned potential PET-MAD-S 1.6 (with VASP's single points, to correct its pressure), 6 runs (100 to 103 atoms): 4,706 to 9,519 s each on 4 vCPUs (Intel Xeon).", "r²SCAN+rVV10 relaxation in VASP, 6 runs (100 to 103 atoms): 691 to 4,310 s each on 16 vCPUs (AMD EPYC, Intel Xeon).", "r²SCAN response to a field in VASP, with no result, 2 runs: 4,084 to 8,685 s each on 16 vCPUs (AMD EPYC).", "r²SCAN+rVV10 elastic constants in VASP, 6 runs (100 to 103 atoms): 1,438 to 1,791 s each on 16 vCPUs (AMD EPYC, Intel Xeon).", "HSE06 levels in VASP, 4 runs (100 to 103 atoms): 359 to 458 s each on 16 vCPUs (AMD EPYC, Intel Xeon).", "r²SCAN optical spectrum in VASP, 4 runs (100 to 103 atoms): 449 to 1,057 s each on 16 vCPUs (AMD EPYC, Intel Xeon).", "r²SCAN response to a field in VASP, 2 runs (100 to 103 atoms): 699 to 3,877 s each on 16 vCPUs (AMD EPYC, Intel Xeon).", "r²SCAN response to a field in VASP (again, by damped steps, as the Born charges had missed their sum rule) (100 atoms): 4,038 s on 16 vCPUs (AMD EPYC).", "r²SCAN+rVV10 force constants in VASP (100 atoms): 1,098 s on 16 vCPUs (Intel Xeon).", "r²SCAN response to a field in VASP (again, by damped steps, as the Born charges had missed their sum rule), with no result: 2,498 s on 16 vCPUs (AMD EPYC)."]}